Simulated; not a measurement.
{"formula": "Zr3TiBi2", "space_group": "Immm", "property": "surface energy and work function", "of": {"face": "(1 0 1)", "terminations": ["Zr, with Ti at 0.66 Å beneath it as cut", "Bi, with Zr at 0.53 Å beneath it as cut"]}, "method": {"name": "r²SCAN on a slab", "program": "dft", "known_error": "In our r²SCAN tests on four faces of Fe and Ni, work functions were 0.25 to 1.0 eV too low, and Fe's mean surface energy matched measurement; other magnets' are untested."}, "notes": ["The slab was started in the crystal's magnetic order, and no other was tried at the face.", "The surface stress is rough: in our test on one face of a metal, it went from 0.8 to 1.9 N/m with the mesh and the thickness.", "The moments are sizes, for each element's outermost atoms, however deep those lie. Each is within a sphere whose radius is about 0.4 of its atom's shortest bond, so a change in that bond at the face changes the value by that alone.", "The cut breaks 14.2 Zr–Bi (3.00 to 3.01 Å), 5.7 Ti–Bi (2.96 Å), 5.7 Zr–Ti (2.95 Å) and 5.7 Zr–Zr (3.39 Å) bonds per nm², for the two new faces together.", "The slab's two sides differ, so its energy and stress are their means, and any pair of numbers is in the order of the terminations.", "The slab is bare and stoichiometric. A learned potential (PET-OMat) chose its cut and starting positions, from which r²SCAN relaxed it, with its middle held. A reconstruction may have been missed, and no other thickness was tried.", "The values leave out spin–orbit coupling."], "caution": "Some of these results are doubtful; see the notes after them.", "values": {"mean_surface_energy_J_per_m2": 1.48, "work_function_eV": [3.33, 4.18], "mean_tensile_surface_stress_averaged_over_directions_N_per_m": 1.5, "outer_atoms_move_out_from_slab_middle_A": [{"Zr": 0.18}, {"Bi": 0.04}], "moment_within_spheres_of_topmost_atoms_μB": [{"Ti": 0.81}, {"Ti": 1.08}], "their_moment_within_spheres_in_the_crystal_μB": [{"Ti": 0.97}, {"Ti": 0.97}]}, "structure": {"cell": {"a": 4.018, "b": 4.333, "c": 15.803}, "sites": [["Zr", "2a", 0, 0, 0], ["Zr", "4j", 0.5, 0, 0.1728], ["Ti", "2c", 0.5, 0.5, 0], ["Bi", "4j", 0.5, 0, 0.3627]], "relaxed_in": "r²SCAN", "starting_structure": "a calculated one from the Alexandria database", "slab": {"atoms": 24, "thickness_A": 15.6, "surface_cell": {"a": 4.33, "b": 8.43, "gamma": 104.9}}}, "ground_state": {"method": "r²SCAN", "program": "dft", "energy_above_hull_meV_per_atom": 0, "magnetic_order": "antiferromagnetic"}, "notes_on_the_results": {"notes": ["Relaxing moves Zr atoms by up to 1.5 Å, so the values are of a face that has rearranged, and may no longer end as it was cut.", "The final run leaves forces of up to 0.22 eV/Å, so the slab isn't fully relaxed.", "Another cut of this face gives 1.35 J/m², as the mean of its two sides.", "Another cut of this face gives 1.4 J/m², as the mean of its two sides.", "Another cut of this face gives 1.44 J/m².", "The remaining notes are on the crystal's structure and ground state.", "Only some starts reach its moments, and DFT often gives such a metal moments that the real one lacks, so this one's may not be real.", "In its magnetic order, a distortion strains the crystal by up to 0.2% and shifts atoms by up to 0.02 Å, which is averaged out in the structure that is given."]}, "run_times": {"this_property": ["The learned potential PET-OMat, first guess at the structure, which DFT may not use (12 atoms): 10 s on 4 vCPUs (AMD EPYC).", "The learned potential PET-OMat, screening and relaxations of candidate slabs, 3 runs (at most 96 atoms): from 89 s (1 face) to 3.5 min (12 faces) on 16 vCPUs (AMD EPYC), summing to 6.5 min.", "r²SCAN relaxation in a fixed cell, 8 runs (spin-polarised, cell with vacuum): from 42 s (24 atoms, 45 k-points, 5 steps) to 24 min (48 atoms, 25 k-points, 8 steps) on 16 vCPUs, summing to 1.9 h.", "r²SCAN single point, 12 runs (spin-polarised): from 65 s (12 atoms, 819 k-points) to 16 min (48 atoms, 49 k-points, cell with vacuum) on 16 vCPUs, summing to 84 min.", "Together these used 54 vCPU-hours.", "These runs were for 8 cuts of its faces together."]}}